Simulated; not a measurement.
{"formula": "Sr4SiAs4", "space_group": "P4_2/nmc", "property": "refractive index and optical absorption", "method": {"name": "r²SCAN+rVV10 by independent particles, moved to HSE06's gap, without excitons, local fields, phonons or spin–orbit coupling", "program": "dft", "known_error": "In our tests on 54 crystals with direct gaps over 1.2 eV, it missed the refractive index measured below the gap by 3% on average, while Abbe numbers were about a quarter too high, and absorption near the edge was often only half the measured."}, "notes": ["Coordinates of k are in the reciprocal axes of the conventional cell."], "caution": "The crystal's structure or ground state is in some doubt; see the notes after the results.", "values": {"refractive_index_at_long_wavelengths": 2.9, "electronic_permittivity": 8.42, "refractive_index_at_589_nm": 3.45, "refractive_index_at_589_nm_by_polarisation": {"across c": 3.48, "along c": 3.41}, "birefringence_at_long_wavelengths": 0.064, "birefringence_at_589_nm": 0.062, "abbe_number": null, "onset_of_direct_absorption_at_1_per_μm_eV": 1.52, "onset_above_band_gap_eV": 0.54, "onset_of_direct_absorption_at_10_per_μm_eV": 1.99, "direct_absorption_at_589_nm_per_μm": 12, "efficiency_of_an_ideal_solar_cell_0.5_μm_thick_by_direct_absorption_percent": 20.0}, "structure": {"origin_choice": 2, "cell": {"a": 8.884, "c": 6.505}, "sites": [["Sr", "8g", 0.25, 0.0184, 0.5661], ["Si", "2a", 0.75, 0.25, 0.75], ["As", "8g", 0.25, 0.5248, 0.0487]], "relaxed_in": "r²SCAN+rVV10", "starting_structure": "a calculated one from the Alexandria database"}, "ground_state": {"method": "r²SCAN+rVV10", "program": "dft", "energy_above_hull_meV_per_atom": 31, "magnetic_order": "none"}, "notes_on_the_results": {"notes": ["Every transition is moved up by 0.33 eV, which makes the least direct gap 0.98 eV, as in HSE06. That is also its band gap.", "The transition across r²SCAN+rVV10's least direct gap, at a point near k = (0, 0, 0.07), is forbidden or nearly so: its Kane energy 2|p|²/m is under 0.01 eV. The first transition at that point whose mean Kane energy is 1 eV or more lies 0.94 eV higher.", "Direct absorption that is under 1 per μm, but can still matter in a thick piece, begins at the least direct gap of 0.98 eV.", "The polarisations' onsets lie close together: their spread, from where one reaches 1 per μm to where all do, is 0.05 eV.", "Up to 8 eV, the mean ε₂, smoothed by 0.1 eV, has peaks of 9.1 at 3.3 eV and 9.6 at 5.4 eV.", "Light of 589 nm lies above the direct gap, so the index there is the real part of a complex one, which we haven't tested and which can change fast with the wavelength. The mean index doesn't rise from 656 nm to 486, where it is 3.52 and 3.35, so it has no Abbe number.", "Sunlight (AM1.5G) offers 49.5 mA/cm² above the band gap of 0.98 eV, of which a film 500 nm thick on a mirror, with no reflection at its front, absorbs 32.1. With only the radiative loss of a perfect absorber with that gap, a film's efficiency would be 20.0%.", "The onsets share the error of HSE06's gap. In our tests on 27 semiconductors to which it gave under 1 eV, HSE06 missed the measured gap by 0.2 eV on average.", "The remaining notes are on the crystal's structure and ground state.", "The crystal lies 31 meV per atom above another structure of this formula, one from the Materials Project in space group P-43n.", "At its size, the gap in r²SCAN+rVV10 is typically 20 to 40% too narrow, by our tests, and can be under half the real one."]}, "run_times": {"this_property": ["HSE06 single point with band energies (18 atoms, 36 k-points, bands at 6 k-points): 33 s on 16 vCPUs (AMD EPYC).", "r²SCAN+rVV10 single point with independent-particle optics (18 atoms, 72 k-points, 36-point k-mesh for the optics, 235 bands, k·p interpolation between the k-points): 2.0 min on 4 vCPUs (AMD EPYC).", "r²SCAN+rVV10 single point with independent-particle optics (18 atoms, 72 k-points, 1 k-point for the optics, 69 empty bands): 57 s on 4 vCPUs (AMD EPYC).", "Together these used 21 vCPU-minutes."]}}